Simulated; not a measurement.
{"material": "amorphous SiO₂/largely crystalline HfO₂ with an oxide layer of 75% B and 25% Ba", "family": "dipole layers between amorphous silica and largely crystalline hafnia", "design": {"dopant": "B", "codopant": "Ba", "share": 25}, "added_cations_1e14_per_cm2": {"B": 5.44, "Ba": 1.81}, "method": "Learned potentials made this structure. NEP89 quenched the two films, and PET-MAD relaxed them, and then, with every mass set to 25 u, melted the middle of the stack at 5000 K, held it at 3200 K for 4.5 ps, cooled it to 1400 K in 9 ps and then to 100 K, and relaxed it. r²SCAN at 500 eV (PAW, Γ point, dipole correction) then relaxed it for up to 12 steps, towards 0.12 eV/Å. Atoms tagged 0 stayed where the potentials put them, and those tagged 2 moved as one body. The undoped stacks' and crystalline oxides' values were calculated beforehand in the DFT code, with the same PAW files. A threshold shift is the vacuum step of a blank, which is the same stack with a layer of HfO₂, less this stack's.", "check_against_measurements": "This method missed its check: for six elements, differences between mean shifts were 0.32 V off, where 0.25 was allowed and predicting no change gives 0.44. That supports a large change's direction, and not its size. The other quantities are unchecked. No measured shift was compared for B. No measured shift was compared for Ba.", "limits": "There is no silicon channel, gate metal or fixed charge, and the layer was put at the interface by hand. The potentials have no explicit long-range electrostatics. PET-MAD's energies favour large dipoles more than r²SCAN's do, so it probably exaggerates differences between layers. The slab's free faces can set its gap. The melt's height is fixed by an assumed volume for each oxide, which the added thickness mostly repeats.", "note": "This is one small glass. Its step scatters from glass to glass by 0.6 to 1.2 V, depending on the layer, so only the mean of many is a prediction. A state's shares are as the DFT code divides it among the atoms, and another division would give other shares.", "zero_of_the_shifts": "The blank only adds HfO₂ to HfO₂, which should shift nothing, yet its vacuum step lies 0.26 ± 0.05 V from that of the stack with no layer, for an unknown cause. So the zero of these shifts is unsure by about that much, and those from the blank were mostly more negative than the measured ones.", "threshold_shift_of_all_cells_V": {"mean": -0.662, "standard_error": 0.083, "cells": 128, "mean_from_the_stack_with_no_layer": -0.397}, "r2SCAN": {"vacuum_step_hafnia_less_silica_eV": -0.227, "slab_gap_eV": 4.214, "highest_filled_state_shares": {"O": 0.94, "Si": 0.01, "Hf": 0.02, "B": 0.02, "Ba": 0.01}, "lowest_empty_state_shares": {"O": 0.69, "Si": 0.29, "Hf": 0.0, "B": 0.01, "Ba": 0.01}, "threshold_shift_V": -1.168, "largest_force_left_eV_per_angstrom": 0.095, "dopants": {"B": {"effective_coordination_number": 2.95, "oxygen_bond_angstrom": 1.373, "share_of_its_oxygens_on_Si": 0.14, "share_of_its_oxygens_on_Hf": 0.57}, "Ba": {"effective_coordination_number": 5.57, "oxygen_bond_angstrom": 2.7, "share_of_its_oxygens_on_Si": 0.25, "share_of_its_oxygens_on_Hf": 0.5}}, "Si_O_Si_bridges": 46, "oxygens_on_one_Si": 4, "O_O_bonds": 0}, "structure_from_the_learned_potentials": {"cell_angstrom": [10.5, 10.5, 29.0], "elements": "O O Si O Si O O O O O Si Si O O O O O O O Si O O Si O O O O O Si O O O O Si O Si O Si O O Si O O O Si O O O Si O Si Si Si Si Si O O O O O O O O O Si Si Si Si O Si O Si O O O Hf O O O O O O O Hf Hf O O O O O Hf Hf O O O O O O Hf Hf O O Hf O Hf O O Hf Hf O Hf Hf O O Hf O Hf O O Hf O O O O O O Hf O Hf O O Hf O O O Hf O Hf Hf O O Hf Hf O O B B B O O B O O O O O B Ba O B O O Ba", "tags": "1110110010000111110001001100101010111010100110110100000000110000011111112122121211122221112122111121111112211221122212222121222211221112112221121111111111111111111", "positions_angstrom": [[0.069, 2.463, 12.592], [10.24, 4.661, 9.577], [2.346, 0.319, 9.591], [2.556, 7.418, 8.746], [1.614, 2.214, 12.119], [3.772, 2.091, 15.344], [2.048, 0.667, 7.919], [3.734, 3.728, 5.986], [1.422, 9.545, 9.913], [0.396, 8.59, 7.702], [4.088, 7.032, 8.396], [5.14, 9.681, 6.867], [4.251, 5.845, 7.308], [2.386, 1.689, 13.47], [5.693, 10.355, 12.206], [8.186, 3.889, 12.308], [0.143, 7.328, 9.878], [0.841, 5.685, 11.715], [7.866, 5.01, 7.597], [4.957, 4.532, 6.67], [5.914, 10.472, 8.068], [8.173, 0.004, 9.435], [1.022, 4.642, 8.559], [4.654, 8.32, 7.606], [6.57, 1.737, 10.728], [6.196, 8.918, 10.117], [7.579, 8.41, 7.897], [7.849, 2.363, 8.336], [9.024, 2.478, 12.125], [9.134, 9.117, 5.825], [6.296, 1.909, 16.176], [1.551, 3.405, 7.648], [7.101, 4.347, 9.955], [1.189, 8.236, 9.05], [4.577, 8.113, 11.822], [10.196, 5.97, 10.591], [3.853, 10.292, 10.134], [7.139, 3.821, 8.416], [3.551, 5.798, 11.793], [9.204, 5.132, 5.454], [2.252, 5.038, 11.228], [6.347, 9.361, 5.791], [3.873, 10.435, 6.194], [2.255, 4.978, 9.587], [4.994, 9.504, 11.027], [7.524, 7.031, 5.71], [6.215, 5.884, 11.908], [9.173, 2.14, 10.547], [2.306, 0.413, 6.336], [1.824, 1.384, 10.712], [7.704, 5.474, 6.048], [7.001, 9.549, 8.892], [0.225, 5.644, 5.841], [2.143, 3.384, 6.106], [7.676, 8.526, 6.272], [5.615, 3.677, 7.887], [6.231, 4.824, 5.642], [2.024, 1.841, 5.602], [4.927, 6.575, 9.685], [8.063, 1.316, 12.76], [0.423, 7.21, 5.385], [0.58, 5.734, 7.435], [1.295, 9.807, 5.67], [1.266, 4.502, 5.277], [0.193, 8.676, 6.11], [4.858, 6.576, 11.29], [7.528, 5.037, 11.342], [7.908, 1.562, 9.752], [8.702, 6.144, 11.156], [5.269, 1.436, 15.056], [2.384, 3.568, 11.792], [6.477, 1.284, 12.333], [9.2, 6.828, 21.889], [4.395, 2.763, 19.392], [7.451, 9.581, 23.662], [5.703, 8.292, 23.282], [4.028, 8.337, 19.664], [2.205, 4.308, 21.699], [8.944, 5.482, 18.144], [3.954, 1.898, 23.721], [3.782, 6.927, 16.114], [3.004, 4.948, 17.728], [7.484, 0.162, 20.121], [9.207, 3.049, 23.287], [0.452, 0.464, 22.188], [5.708, 4.3, 21.702], [0.456, 1.898, 23.716], [5.733, 8.228, 17.749], [0.379, 0.156, 20.056], [7.209, 3.117, 18.973], [9.201, 8.293, 23.281], [9.101, 9.367, 19.571], [3.948, 9.582, 23.657], [7.452, 7.14, 23.709], [5.801, 5.614, 18.031], [4.016, 0.44, 20.052], [4.003, 5.484, 20.035], [1.743, 2.482, 18.943], [7.452, 5.709, 22.182], [7.709, 1.662, 17.606], [9.242, 8.008, 17.89], [0.673, 5.77, 16.672], [5.77, 9.476, 19.517], [9.87, 0.297, 14.544], [0.186, 6.672, 18.336], [3.95, 7.142, 23.708], [3.952, 4.337, 23.654], [2.408, 4.165, 19.464], [0.507, 1.163, 18.238], [0.448, 9.583, 23.653], [3.951, 5.711, 22.182], [7.438, 6.934, 18.011], [7.408, 5.435, 20.13], [7.456, 1.896, 23.723], [3.953, 0.464, 22.194], [0.454, 4.339, 23.65], [4.097, 6.857, 18.14], [5.706, 9.551, 21.704], [2.203, 6.83, 21.884], [5.707, 3.046, 23.289], [2.205, 1.578, 21.9], [0.332, 8.738, 14.12], [5.702, 6.824, 21.892], [7.396, 8.168, 19.66], [2.2, 9.554, 21.699], [9.205, 4.303, 21.699], [2.205, 3.05, 23.285], [5.706, 1.575, 21.907], [2.066, 9.078, 19.6], [9.544, 2.588, 18.506], [9.203, 1.579, 21.903], [7.454, 0.461, 22.196], [0.292, 8.098, 19.919], [0.642, 1.334, 16.195], [2.378, 3.845, 14.638], [2.201, 8.294, 23.278], [1.611, 6.794, 14.347], [5.741, 4.34, 19.577], [0.452, 5.713, 22.177], [7.457, 4.337, 23.657], [9.196, 9.554, 21.702], [9.0, 4.138, 19.554], [2.337, 5.505, 15.779], [0.453, 7.143, 23.704], [5.675, 2.023, 13.52], [2.839, 2.601, 14.482], [0.407, 7.345, 14.332], [8.679, 7.419, 15.2], [4.988, 10.354, 15.03], [8.842, 1.94, 15.948], [4.654, 1.402, 19.266], [7.669, 6.887, 15.917], [8.58, 8.799, 14.903], [5.635, 0.825, 18.477], [9.05, 0.14, 17.979], [0.523, 5.135, 19.809], [9.717, 9.472, 14.504], [2.422, 9.99, 15.47], [2.111, 7.43, 18.319], [9.917, 1.248, 15.579], [1.922, 10.165, 17.967], [9.713, 6.717, 14.645], [5.672, 8.063, 14.719]]}, "structure_after_r2SCAN": {"cell_angstrom": [10.5, 10.5, 29.0], "elements": "O O Si O Si O O O O O Si Si O O O O O O O Si O O Si O O O O O Si O O O O Si O Si O Si O O Si O O O Si O O O Si O Si Si Si Si Si O O O O O O O O O Si Si Si Si O Si O Si O O O Hf O O O O O O O Hf Hf O O O O O Hf Hf O O O O O O Hf Hf O O Hf O Hf O O Hf Hf O Hf Hf O O Hf O Hf O O Hf O O O O O O Hf O Hf O O Hf O O O Hf O Hf Hf O O Hf Hf O O B B B O O B O O O O O B Ba O B O O Ba", "tags": "1110110010000111110001001100101010111010100110110100000000110000011111112122121211122221112122111121111112211221122212222121222211221112112221121111111111111111111", "positions_angstrom": [[0.113, 2.431, 12.58], [10.239, 4.655, 9.566], [2.347, 0.304, 9.574], [2.556, 7.418, 8.746], [1.644, 2.167, 12.071], [3.862, 1.793, 15.236], [2.048, 0.667, 7.919], [3.734, 3.728, 5.986], [1.422, 9.538, 9.913], [0.396, 8.59, 7.702], [4.088, 7.032, 8.396], [5.14, 9.681, 6.867], [4.251, 5.845, 7.308], [2.494, 1.514, 13.31], [5.678, 10.371, 12.165], [8.216, 3.859, 12.281], [0.148, 7.319, 9.871], [0.859, 5.66, 11.692], [7.866, 5.01, 7.597], [4.957, 4.532, 6.67], [5.914, 10.472, 8.068], [8.19, -0.003, 9.41], [1.022, 4.642, 8.559], [4.654, 8.32, 7.606], [6.604, 1.735, 10.704], [6.21, 8.915, 10.115], [7.579, 8.41, 7.897], [7.849, 2.363, 8.336], [9.068, 2.449, 12.11], [9.134, 9.117, 5.825], [6.455, 2.025, 16.115], [1.551, 3.405, 7.648], [7.11, 4.354, 9.947], [1.189, 8.236, 9.05], [4.572, 8.105, 11.797], [10.206, 5.96, 10.585], [3.851, 10.269, 10.107], [7.139, 3.821, 8.416], [3.587, 5.755, 11.746], [9.204, 5.132, 5.454], [2.273, 5.009, 11.214], [6.347, 9.361, 5.791], [3.873, 10.435, 6.194], [2.261, 4.976, 9.569], [4.991, 9.494, 11.009], [7.524, 7.031, 5.71], [6.24, 5.882, 11.896], [9.216, 2.143, 10.52], [2.306, 0.413, 6.336], [1.81, 1.394, 10.634], [7.704, 5.474, 6.048], [7.001, 9.549, 8.892], [0.225, 5.644, 5.841], [2.143, 3.384, 6.106], [7.676, 8.526, 6.272], [5.615, 3.677, 7.887], [6.231, 4.824, 5.642], [2.024, 1.841, 5.602], [4.95, 6.586, 9.671], [8.11, 1.26, 12.689], [0.423, 7.21, 5.385], [0.58, 5.734, 7.435], [1.295, 9.807, 5.67], [1.266, 4.502, 5.277], [0.193, 8.676, 6.11], [4.877, 6.568, 11.28], [7.549, 5.02, 11.342], [7.944, 1.557, 9.744], [8.717, 6.135, 11.158], [5.466, 1.388, 15.036], [2.396, 3.531, 11.743], [6.516, 1.268, 12.303], [9.551, 6.465, 21.552], [4.705, 2.408, 19.028], [7.801, 9.218, 23.325], [6.054, 7.929, 22.945], [4.382, 8.013, 19.341], [2.556, 3.945, 21.362], [9.319, 5.118, 17.835], [4.305, 1.535, 23.384], [4.134, 6.692, 15.844], [3.304, 4.667, 17.428], [7.822, -0.173, 19.773], [9.558, 2.687, 22.95], [0.803, 0.101, 21.851], [6.059, 3.937, 21.365], [0.807, 1.535, 23.378], [6.122, 7.886, 17.443], [0.722, -0.153, 19.697], [7.559, 2.722, 18.814], [9.552, 7.93, 22.944], [9.454, 9.016, 19.252], [4.299, 9.22, 23.319], [7.803, 6.778, 23.372], [6.134, 5.258, 17.711], [4.332, 0.094, 19.704], [4.353, 5.134, 19.709], [1.986, 2.19, 18.536], [7.803, 5.346, 21.845], [7.975, 1.313, 17.362], [9.576, 7.653, 17.618], [0.982, 5.574, 16.343], [6.129, 9.115, 19.205], [10.13, -0.069, 14.024], [0.547, 6.346, 18.071], [4.3, 6.78, 23.371], [4.303, 3.975, 23.317], [2.751, 3.799, 19.139], [0.785, 0.82, 17.849], [0.799, 9.221, 23.316], [4.302, 5.348, 21.845], [7.803, 6.541, 17.763], [7.757, 5.102, 19.767], [7.807, 1.533, 23.386], [4.304, 0.101, 21.857], [0.805, 3.976, 23.313], [4.445, 6.53, 17.855], [6.057, 9.188, 21.367], [2.554, 6.468, 21.547], [6.058, 2.684, 22.952], [2.556, 1.216, 21.563], [0.568, 8.381, 13.539], [6.053, 6.462, 21.555], [7.741, 7.811, 19.383], [2.551, 9.191, 21.361], [9.556, 3.94, 21.362], [2.556, 2.687, 22.948], [6.056, 1.212, 21.57], [2.419, 8.795, 19.244], [9.803, 2.271, 18.024], [9.554, 1.216, 21.566], [7.805, 0.099, 21.858], [0.666, 7.789, 19.616], [0.774, 0.912, 15.795], [2.641, 3.642, 14.433], [2.552, 7.932, 22.941], [1.966, 6.599, 14.058], [6.078, 3.98, 19.248], [0.802, 5.35, 21.84], [7.808, 3.974, 23.32], [9.547, 9.191, 21.365], [9.349, 3.768, 19.22], [2.659, 5.314, 15.513], [0.804, 6.78, 23.367], [5.759, 2.039, 13.488], [3.002, 2.368, 14.341], [0.716, 7.033, 13.924], [9.018, 7.054, 14.862], [5.39, 10.285, 14.994], [8.908, 1.307, 15.552], [4.969, 1.05, 18.916], [8.049, 6.545, 15.644], [8.887, 8.429, 14.505], [5.962, 0.46, 18.142], [9.367, -0.216, 17.674], [0.876, 4.782, 19.5], [9.98, 9.102, 13.991], [2.694, 9.68, 15.075], [2.463, 7.14, 18.011], [10.064, 0.775, 15.162], [2.233, 9.862, 17.58], [10.058, 6.367, 14.298], [6.082, 7.971, 14.69]]}, "run_times": ["melt and quench of 2 cells with the learned potential PET-MAD, 64 runs (163 atoms): 2,264 to 5,945 s each on 4 vCPUs (AMD EPYC, Intel Xeon).", "r²SCAN relaxation, 128 runs (163 atoms): 100 to 1,123 s each on 16 vCPUs (AMD EPYC, Intel Xeon).", "HSE06 single point, 4 runs (163 atoms): 363 to 443 s each on 16 vCPUs (AMD EPYC)."]}